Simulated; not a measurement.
{"formula": "LaRh6Ge4", "space_group": "P-6m2", "property": "surface energy and work function", "of": {"face": "(1 0 -1 0)", "terminations": ["half a plane of La, with 2 Rh at 1.25 Å beneath it as cut", "half a plane of La, with Rh at 0.41 Å beneath it as cut"]}, "method": {"name": "r²SCAN on a slab", "program": "dft", "known_error": "In our r²SCAN tests, work functions were 0.2 eV too low on average and up to 0.7 (37 faces of 16 crystals), and five elements' mean surface energies within 21% of measurement; compounds' are untested."}, "notes": ["The surface stress is rough: in our test on one face of a metal, it went from 0.8 to 1.9 N/m with the mesh and the thickness.", "The cut leaves half of one plane on each side, and a face that ends in a whole plane can have very different values.", "The cut breaks 21.5 La–Rh (3.17 to 3.61 Å), 14.4 Rh–Rh (2.92 Å), 10.8 La–Ge (3.15 Å), 10.8 Rh–Ge (2.48 to 2.49 Å) and 3.6 La–La (3.88 Å) bonds per nm², for the two new faces together.", "The slab's two sides differ, so its energy and stress are their means, and any pair of numbers is in the order of the terminations.", "The slab is bare and stoichiometric. A learned potential (PET-OMat) chose its cut and starting positions, from which r²SCAN relaxed it, with its middle held. A reconstruction may have been missed, and no other thickness was tried."], "values": {"mean_surface_energy_J_per_m2": 1.85, "work_function_eV": [3.13, 3.52], "mean_tensile_surface_stress_averaged_over_directions_N_per_m": 2.0, "outer_atoms_move_out_from_slab_middle_A": [{"La": -0.38}, {"La": -0.32}]}, "structure": {"cell": {"a": 7.175, "c": 3.883}, "sites": [["La", "1a", 0, 0, 0], ["Rh", "3j", 0.5329, 0.4671, 0], ["Rh", "3k", 0.2013, 0.7987, 0.5], ["Ge", "1c", "1/3", "2/3", 0], ["Ge", "3k", 0.7999, 0.2001, 0.5]], "relaxed_in": "r²SCAN", "starting_structure": "a calculated one from the Materials Project", "slab": {"atoms": 44, "thickness_A": 12.4, "surface_cell": {"a": 7.17, "b": 7.77, "gamma": 90.0}}}, "ground_state": {"method": "r²SCAN", "program": "dft", "energy_above_hull_meV_per_atom": 0, "magnetic_order": "none"}, "notes_on_the_results": {"notes": ["Another cut of this face gives 1.92 J/m², as the mean of its two sides."]}, "run_times": {"this_property": ["The learned potential PET-OMat, first guess at the structure, which DFT may not use (11 atoms): 10 s on 4 vCPUs (AMD EPYC).", "The learned potential PET-OMat, screening and relaxations of candidate slabs, 3 runs (at most 112 atoms): from 26 s (1 face) to 3.0 min (11 faces) on 16 vCPUs, summing to 5.2 min.", "r²SCAN relaxation in a fixed cell, 2 runs (cell with vacuum, 5 steps): 51 s (44 atoms, 30 k-points) and 3.1 min (55 atoms, 36 k-points) on 16 vCPUs (AMD EPYC).", "r²SCAN single point (55 atoms, 64 k-points, cell with vacuum): 2.4 min on 16 vCPUs (AMD EPYC).", "r²SCAN single point, 3 runs: from 2.6 min (44 atoms, 56 k-points, cell with vacuum) to 4.4 min (22 atoms, 616 k-points) on 4 vCPUs, summing to 11 min.", "r²SCAN relaxation in a fixed cell, 2 runs (cell with vacuum): 36 s (33 atoms, 36 k-points, 6 steps) and 45 s (22 atoms, 60 k-points, 5 steps) on 16 vCPUs (AMD EPYC).", "r²SCAN single point, 2 runs (cell with vacuum): 28 s (33 atoms, 64 k-points) and 33 s (22 atoms, 112 k-points) on 16 vCPUs (AMD EPYC).", "r²SCAN single point, 2 runs (11 atoms): 41 s (1,088 k-points) and 2.3 min (1,232 k-points) on 4 vCPUs (AMD EPYC).", "Together these used 4.6 vCPU-hours.", "These runs were for 4 cuts of its faces together."]}}